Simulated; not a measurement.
{"formula": "VMn3Ni12", "space_group": "P4/mmm", "property": "altermagnetism and spin splitting", "method": {"name": "r²SCAN", "program": "dft", "known_error": "Its classing of a given order agreed with a second analysis for all 137 antiferromagnets in our tests, so it is as sure as the calculated order and structure."}, "notes": ["The remaining notes are on the crystal's structure and ground state.", "r²SCAN can give a metal moments that are too large, or that the real one lacks, and can choose the wrong order."], "caution": "The crystal's structure or ground state is in some doubt; see the notes after the results.", "structure": {"cell": {"a": 3.542, "c": 14.16}, "sites": [["V", "1a", 0, 0, 0], ["Mn", "1b", 0, 0, 0.5], ["Mn", "2g", 0, 0, 0.2508], ["Ni", "1c", 0.5, 0.5, 0], ["Ni", "1d", 0.5, 0.5, 0.5], ["Ni", "2h", 0.5, 0.5, 0.2471], ["Ni", "4i", 0, 0.5, 0.121], ["Ni", "4i", 0, 0.5, 0.3745]], "relaxed_in": "r²SCAN", "starting_structure": "a calculated one from the Alexandria database"}, "values": {"is_altermagnet": false, "largest_spin_moment_within_a_sphere_μB": 3.61}, "ground_state": {"method": "r²SCAN", "program": "dft", "energy_above_hull_meV_per_atom": 6, "magnetic_order": "antiferromagnetic", "kind_of_order_is_decided_in_this_method": false}, "notes_on_the_results": {"notes": ["In the calculated order, spins are parallel out to 6.66 Å, and opposed in all of the Ni3–Ni3 pairs at 7.00 Å and in none of the Mn2–Mn2 pairs at 7.06 Å. That leaves out the Ni atoms with smaller moments. An element's sites are numbered as they come in the structure. The real crystal's pattern can be another.", "It isn't an altermagnet, since a translation takes one spin's atoms to the other's, which makes the two spins' bands the same at every k-point. None of the orders that were searched is one.", "The remaining notes are on the crystal's structure and ground state.", "The magnetic order is undecided, since the lowest states are too close to rank with confidence."]}}